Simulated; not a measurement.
{"property": "capture of carriers at a defect's level", "host": "Hf₀.₅Zr₀.₅O₂ in hafnia's polar orthorhombic form, with Hf and Zr in alternate (001) planes", "formula": "HfZrO4", "space_group": "Pc", "defect": "W on a site of Hf next to a vacancy of Zr", "symbol": "W_Hf–v_Zr", "level": "(0/-1)", "method": "Every value is calculated by DFT, and not measured, in our plane-wave PAW DFT code. Each is under its method's name: the screened hybrid HSE06; DD-r²SCAN, which is r²SCAN with a share of 1/ε∞ = 0.205 of unscreened exact exchange; the middle-range hybrid HISS; or plain r²SCAN, whose gap is too narrow. The cell has 144 sites, on r²SCAN's lattice, with one mean-value k-point and smooth cutoffs centred on 510 eV (HSE06 and HISS) and 540 eV (DD-r²SCAN and r²SCAN). Each charge's start came from a search of many sites, shapes and spins in r²SCAN and HSE06, on an earlier build. HSE06 relaxed those starts. To find two states that a downhill path joins, one charge's structure is then given the other charge and relaxed. Each method relaxed both states at those spins, and followed each along the line through the minima, with closed shells kept unpolarised. Lower electronic states were searched for at both minima's structures, and not at the other points. The points take a looser SCF tolerance than the default, which moved a test's energy by under 0.2 meV. Where the carrier leaves its orbital on the defect, the difference of the two curves is extended as a straight line. Levels have Kumagai and Oba's correction (Phys. Rev. B 89, 195205), and count from that method's own band edges. The ions beyond the cell are added, as a second vibration that a point charge displaces, to the relaxation energies, Huang–Rhys factors, light, barriers and cross-sections. Cross-sections follow Alkauskas, Yan and Van de Walle (Phys. Rev. B 90, 075202), on each method's anharmonic curves. All take HSE06's electron–phonon coupling with the bands within 26 meV of the edge, uncorrected for the cell's charge, and a point charge's Sommerfeld factor at HSE06's harmonic mean mass. That analysis is by our own code. There is no spin–orbit coupling, dispersion term, vibrational entropy or narrowing of the gap by vibrations.", "lab_check": {"result": "This kind missed most of the marks that were set before it was compared with measurements. Only its levels passed. The figures are HSE06's, mostly for Si, Ge and GaN, and no gate oxide or silicon nitride was checked.", "levels": "Passed in HSE06 and DD-r²SCAN, and missed in the other two. 55 of 57 were found, and missed by 0.13 eV on average (10% of the gap), and by up to 0.67. DD-r²SCAN's missed by 0.13, HISS's by 0.18 and r²SCAN's by 0.28. Differences within a host missed by 0.14 eV, which is 90% of their mean size, though those over 0.2 eV had the right sign in 93% of pairs. The only three in oxides (Ga₂O₃ and ZnO) were all about 0.4 eV too shallow (34 to 71% of their depth). HSE06's gaps of GaN and AlN are 8% too narrow, and the other hybrids' 5 to 16% too wide. Oxides' gaps may be further off.", "relaxation_energies": "Missed. 20 were too large by 0.17 eV on average (53% of the measured mean), as an offset and not a factor, and the other hybrids' were larger still. In GaN about 0.07 eV of that comes from how the measured ones are defined. Changes within a host were good to 28%, and those over 0.1 eV had the right sign in 96% of pairs. Ten phonon energies were 37% too low, largely as they leave out the ions beyond the cell.", "light": "Missed. All 16 energies were too low, by 0.45 eV on average (17%; DD-r²SCAN's missed by 12% and HISS's by 11%) and by up to 1.3 in ZnO, though changes over 0.2 eV within a host all had the right sign. Ten widths in GaN were within 11% on average, but their order was unreliable.", "cross_sections": "Missed badly. 30 of 44 got a value. The 16 that release under three times their relaxation energy were off by a median factor of 10, and by up to 10⁵. The other 14 were off by a median factor of about 6,000, and by up to 10¹⁰ or more, nearly all too low, as were all 7 at attractive centres.", "barriers": "Missed. The cross-sections' own had a value for only 11, which missed by 0.02 eV on average, or as much as their size. Of the 16 classical barriers on the curves, 8 were under 0.1 eV, and the rest were 0.12 to 2.3 eV. So a high barrier or a small cross-section here doesn't show that the real capture is slow."}, "known_error": "A random sample, of 69 levels of 25 defects, was repeated in HSE06 in a cell about twice as large, at one k-point. In gaps over 2 eV the levels moved by 0.3% of the gap on average, the relaxation energies by 1.5% of their mean and the barriers by 5% of theirs. In narrower gaps those were 1.3%, 7% and 27%, the last mostly in a few cases. Cross-sections typically moved under twofold, but at worst by over 10⁵ (in Ge). By the later, fuller set of those repeats, about one in nine distances between the minima, and one in seven Huang–Rhys factors, moved by 10% or more. Searching 26 crossings in all coordinates changed their barriers by about 20% of their mean, and lowered 5 by over 0.1 eV. In a small cell, VASP's HSE06 repeated 172 sums of the two relaxation energies to 0.3% of their mean in the wider gaps, and to 0.5% in the narrower. In one more it ended in another electronic state, and was 55% higher. A barrier that rests on an extended curve is rough. Searching 61 defects again, with three times the random moves, found a lower state at 7 of their 183 stable charges (4%).", "definitions": "Q is the mass-weighted distance along the straight line from the higher charge's minimum (x = 0) to the lower's (x = 1). A charge's relaxation energy is its energy at the other's structure above its own minimum. Its phonon energy is from the cell's curvature along Q about that minimum, and its Huang–Rhys factor counts the phonons in its relaxation. A barrier on the curves is the least classical energy at which the two states meet, with the carrier at its band's edge. Tunnelling or a crossing off the line can make a real activation energy far lower, and a repulsive centre's field adds to it. Marcus's is (released − λ)²/4λ, for the mean relaxation energy λ, where the two are within twofold. A capture is inverted if it releases more than the final charge's relaxation energy. Light's energies are vertical ones, between the level and that band's edge. They're given where they lie in the gap and both charges keep the carrier on the defect, and don't show that it glows. A width is at half height, for a Gaussian. It takes one vibration along the line for all those in the cell, and so is narrower than they would give wherever soft and stiff ones both take part. A cross-section is for direct capture by many phonons alone, into one final structure, and is the coefficient over √(3kT/m), with the density-of-states mass. It leaves out capture through excited or hydrogen-like states, other vibrations, Auger capture and light, so a real one can be far larger. The carrier is taken to be in its band, though many oxides trap holes by themselves. A host's atom between the sites, with an empty site beside it, has sometimes just swung aside by about 1 Å, with its bonds whole. A small v is a vacancy.", "notes_with_values_in_HSE06_unless_they_name_another_method": ["In this host HSE06 traps a hole with no defect, about 0.35 eV from its band's edge. So a defect binds one only by as much as its level is deeper than that.", "Some of these results are doubtful; see the notes after them."], "band_gap_eV": {"HSE06": 5.62, "DD-r²SCAN": 6.33, "HISS": 6.49, "r²SCAN": 4.47}, "level_above_valence_band_eV": {"HSE06": 1.5, "DD-r²SCAN": 1.61, "HISS": 2.0, "r²SCAN": 0.48}, "distance_between_the_minima_u½Å": {"HSE06": 6.98, "DD-r²SCAN": 7.06, "HISS": 7.35, "r²SCAN": 4.97}, "longest_move_of_an_atom_Å": {"HSE06": 1.02, "DD-r²SCAN": 1.05, "HISS": 1.14, "r²SCAN": 0.49}, "part_of_each_relaxation_energy_from_ions_beyond_the_cell_eV": 0.29, "states": [{"charge": 0, "net_spin_μB": 0, "structure_in_HSE06": "One O lies between the sites, with 1 O at 1.44 Å, 1 Hf at 2.10 Å and 1 Zr at 2.10 Å. One W lies on a 7-fold site of Hf, with 7 O at 1.82 to 2.40 Å. A 7-fold site of Zr is empty, 3.28 Å from the O and 3.36 Å from the W. A 3-fold site of O is empty, 1.25 Å from the O and 4.78 Å from the W. The two empty sites are 2.03 Å apart. Those two atoms are 5.77 Å apart. Of the host's other atoms, these have drawn together: Zr–O from 3.23 to 2.34 Å.", "relaxation_is_a_rough_one_from_an_extended_curve_in": "r²SCAN", "relaxation_energy_eV": {"HSE06": 2.47, "DD-r²SCAN": 2.54, "HISS": 3.28, "r²SCAN": 1.42}, "phonon_energy_meV": {"HSE06": 38, "DD-r²SCAN": 39, "HISS": 41, "r²SCAN": 48}, "Huang_Rhys_factor": {"HSE06": 60.0, "DD-r²SCAN": 62.0, "HISS": 76.0, "r²SCAN": 27.0}}, {"charge": -1, "net_spin_μB": 1, "structure_in_HSE06": "One W lies on a 7-fold site of Hf, with 7 O at 1.82 to 2.38 Å. A 7-fold site of Zr is empty, 3.37 Å from the W.", "relaxation_energy_eV": {"HSE06": 3.38, "DD-r²SCAN": 3.59, "HISS": 3.36, "r²SCAN": 3.51}, "phonon_energy_meV": {"HSE06": 27, "DD-r²SCAN": 28, "HISS": 29, "r²SCAN": 28}, "Huang_Rhys_factor": {"HSE06": 120.0, "DD-r²SCAN": 120.0, "HISS": 110.0, "r²SCAN": 120.0}}], "electron_capture": {"reaction": "W_Hf–v_Zr(0) + e⁻ → W_Hf–v_Zr(-1)", "centre": "neutral", "energy_released_eV": {"HSE06": 4.12, "DD-r²SCAN": 4.72, "HISS": 4.49, "r²SCAN": 3.99}, "barrier_rests_on_an_extended_curve_in": "HSE06, DD-r²SCAN, HISS and r²SCAN", "barrier_on_the_curves_eV": {"HSE06": 0.02, "DD-r²SCAN": 0.0, "HISS": 0.05, "r²SCAN": "0.0 to 0.1, by where the extension begins"}, "Marcus's_barrier_eV": {"HSE06": 0.12, "DD-r²SCAN": 0.22, "HISS": 0.1}, "emitted_light_eV": {"HSE06": 0.75, "DD-r²SCAN": 1.13, "HISS": 1.13, "r²SCAN": 0.48}, "no_cross_section": "No usable electron–phonon coupling was obtained."}, "hole_capture": {"reaction": "W_Hf–v_Zr(-1) + h⁺ → W_Hf–v_Zr(0)", "centre": "attractive", "energy_released_eV": {"HSE06": 1.5, "DD-r²SCAN": 1.61, "HISS": 2.0, "r²SCAN": 0.48}, "Marcus's_barrier_eV": {"HSE06": 0.17, "DD-r²SCAN": 0.17, "HISS": 0.13}, "absorbed_light_that_frees_the_carrier_eV": {"HSE06": 4.87, "DD-r²SCAN": 5.2, "HISS": 5.36, "r²SCAN": 3.99}, "no_cross_section": "No usable electron–phonon coupling was obtained."}, "agreement_between_methods": {"the_level_lies": {"in the gap's lower half": "HSE06, DD-r²SCAN, HISS and r²SCAN"}, "the_lower_barrier_on_the_curves_is": {"the electron's": "HSE06, DD-r²SCAN and HISS"}, "the_electron's_capture_is": {"inverted": "HSE06, DD-r²SCAN, HISS and r²SCAN"}, "the_hole's_capture_is": {"not inverted": "HSE06, DD-r²SCAN, HISS and r²SCAN"}, "range_of_λ_among_the_hybrids_as_percent_of_its_mean": 13}, "atoms_in_HSE06": {"orbital_that_takes_the_carrier": "By Löwdin's projections at x = 0.44 and one k-point, which can make like atoms differ, it has 45% on O1 (mostly p) and 40% on O2 (mostly p), and 1% on the half of the atoms that is furthest from the defect.", "bonds_and_near_distances_that_change_most_Å_from_0_to_-1": ["O1–O5 5.567 → 4.559", "O1–O11 5.088 → 4.171", "O3–O1 4.278 → 3.469", "O1–O2 1.439 → 2.221", "Zr1–O12 2.338 → 3.069", "Zr1–O2 2.746 → 2.175", "O1–Zr2 2.909 → 3.225", "Hf1–O2 2.522 → 2.290", "Hf1–O9 2.997 → 3.158"], "columns": "atom | place at x = 0, in Å from the defect's middle | move to x = 1, in Å | moments at x = 0 and 1, in μB | Bader charges likewise", "nearest_atoms": ["O1 | 1.39 1.66 -1.21 | -0.58 -0.78 0.33 | 0.00 0.77 | -0.72 -0.82", "W1 | -2.20 -1.12 2.35 | 0.00 -0.01 0.00 | 0.00 0.00 | 3.20 3.20", "O2 | 1.51 3.08 -1.41 | 0.07 -0.20 -0.05 | 0.00 0.15 | -0.74 -1.31", "O3 | -0.67 -0.18 2.06 | 0.01 -0.02 0.01 | 0.00 0.00 | -1.15 -1.16", "O4 | -3.14 0.30 1.65 | 0.01 0.01 0.03 | 0.00 0.00 | -1.24 -1.23", "O5 | -1.45 -2.44 1.26 | 0.00 0.00 0.00 | 0.00 0.00 | -1.20 -1.20", "O6 | -3.54 -2.09 3.50 | 0.00 0.00 0.00 | 0.00 0.00 | -1.32 -1.32", "O7 | -1.91 -0.24 4.17 | 0.00 0.00 0.01 | 0.00 0.00 | -1.30 -1.30", "Hf1 | 0.19 1.55 -2.92 | 0.09 0.02 0.11 | 0.00 0.01 | 2.76 2.77", "Zr1 | 2.96 1.35 0.15 | -0.26 0.20 -0.31 | 0.00 0.00 | 2.71 2.73", "O8 | -1.03 -2.47 3.62 | -0.01 -0.01 0.00 | 0.00 0.00 | -1.35 -1.35", "O9 | -1.71 0.05 -1.15 | -0.13 -0.06 0.07 | 0.00 0.01 | -1.30 -1.27", "O10 | 1.48 -2.18 1.12 | 0.00 0.00 0.00 | 0.00 0.00 | -1.31 -1.32", "O11 | -1.26 -2.67 -1.55 | 0.00 -0.01 0.00 | 0.00 0.00 | -1.34 -1.34", "Zr2 | -0.02 3.97 -0.14 | 0.04 -0.04 -0.07 | 0.00 0.00 | 2.74 2.74", "Hf2 | 3.03 3.97 -2.77 | -0.06 -0.03 0.01 | 0.00 0.01 | 2.77 2.77", "O12 | 4.49 0.08 1.39 | 0.16 -0.17 0.17 | 0.00 0.00 | -1.41 -1.39"]}, "curves_in_HSE06": {"columns": "x | Q in u½Å | the cell's energy in eV above its own minimum, of W_Hf–v_Zr(0) | of W_Hf–v_Zr(-1). Brackets mark a point that the curve leaves out, as one charge's electrons are changing their state there or before it, and a dash one that wasn't obtained.", "points": ["-0.46 | -3.22 | 2.610 | (5.691)", "-0.35 | -2.45 | 1.420 | (4.503)", "-0.24 | -1.69 | 0.628 | (3.712)", "-0.14 | -0.98 | 0.191 | (3.278)", "0.00 | 0.00 | 0.000 | (3.089)", "0.11 | 0.78 | 0.094 | (3.181)", "0.22 | 1.55 | 0.331 | 2.540", "0.33 | 2.33 | 0.651 | 1.802", "0.44 | 3.10 | 1.002 | 1.214", "0.56 | 3.88 | 1.341 | 0.765", "0.67 | 4.66 | 1.630 | 0.431", "0.78 | 5.43 | 1.852 | 0.196", "0.89 | 6.21 | 2.025 | 0.051", "1.00 | 6.98 | 2.184 | 0.000", "1.19 | 8.28 | 2.492 | 0.164", "1.35 | 9.44 | (2.891) | 0.617", "1.52 | 10.61 | – | 1.444", "1.67 | 11.70 | – | 2.644"]}, "repeats": {"HSE06_in_96_sites_at_one_k_point": {"note": "A relaxation energy is a rough one, from an extended curve.", "level_above_valence_band_eV": 1.48, "distance_u½Å": 6.28, "relaxation_energies_eV": [4.35, 3.37], "barriers_eV": {"electron": 0.02}}}, "host_crystal": {"primitive_cell_Å": ["0.0000 5.0511 0.0000", "-0.0077 0.0000 5.0781", "5.2654 0.0000 -0.0080"], "supercell_matrix": [[-2, 1, -1], [1, -2, -1], [-1, -2, 1]], "nearest_image_Å": 12.5, "means_over_directions_in_r²SCAN": {"optical_permittivity": 4.88, "static_permittivity": 23.6, "mean_longitudinal_optical_phonon_meV": 83}, "masses_of_one_band_and_valley_in_HSE06": {"electron": {"density_of_states": 1.8, "harmonic_mean": 1.8}, "hole": {"density_of_states": 2.5, "harmonic_mean": 1.7}}}, "notes_on_the_results": {"notes_with_values_in_HSE06_unless_they_name_another_method": ["This W_Hf–v_Zr(0) lies 0.32 eV above the lowest that was found at that charge, and so is metastable. The level between the two charges' lowest states is at 1.81 eV from the valence band's edge.", "At the other charge's structure W_Hf–v_Zr(0) has a lower electronic state than the one whose values are given: by 0.81 eV in HSE06 (net spin 2 μB), 1.04 eV in DD-r²SCAN (net spin 0 μB) and 1.36 eV in HISS (net spin 2 μB).", "W_Hf–v_Zr(-1) is never the lowest charge (a negative U), by at least 0.17 eV: 0 and -2 are equal at 1.65 eV from the valence band's edge.", "In HSE06, DD-r²SCAN, HISS and r²SCAN the carrier changes its orbital on the defect between the minima. The curves keep to one orbital, so barriers beyond that change are less sure.", "In HSE06, DD-r²SCAN and HISS an atom moves by over 0.6 Å, so one straight vibration describes the change only roughly.", "In r²SCAN an atom ended over 0.25 Å from its start, so the values are for another structure than HSE06's."]}, "run_times": ["HSE06 relaxation and search for lower electronic states in our DFT code, 4 runs (143 atoms): 29 to 42 s each on one H100.", "HSE06 in our DFT code: both charges' relaxations, the points of both curves, and the searches for lower electronic states, 2 runs (95 to 143 atoms): 218 to 386 s each on one H100.", "HSE06 relaxation of the perfect supercell, and band edges in the primitive cell, in our DFT code, 2 runs (96 to 144 atoms): 12 to 24 s each on one H200.", "DD-r²SCAN in our DFT code: both charges' relaxations, the points of both curves, and the searches for lower electronic states (143 atoms): 441 s on one H100.", "DD-r²SCAN relaxation of the perfect supercell, and band edges in the primitive cell, in our DFT code (144 atoms): 24 s on one H200.", "HISS in our DFT code: both charges' relaxations, the points of both curves, and the searches for lower electronic states (143 atoms): 497 s on one H100.", "HISS relaxation of the perfect supercell, and band edges in the primitive cell, in our DFT code (144 atoms): 34 s on one H200.", "r²SCAN in our DFT code: both charges' relaxations, the points of both curves, and the searches for lower electronic states (143 atoms): 1,560 s on 32 vCPUs (AMD EPYC 9755).", "r²SCAN relaxation of the perfect supercell, and band edges in the primitive cell, in our DFT code (144 atoms): 17 s on 32 vCPUs (AMD EPYC)."]}